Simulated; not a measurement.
{"formula": "BaMg2BiSb", "space_group": "P3m1", "property": "Raman spectrum", "method": {"name": "harmonic modes at Γ, from force constants by displacements in r²SCAN+rVV10, and Born charges and Raman tensors by perturbation theory in r²SCAN, with Placzek's formula for a powder's areas at 532 nm and 300 K, off resonance", "program": "The DFT code, with our own scripts for the modes, their symmetries and their areas", "known_error": "In our tests on 40 insulators, half of 110 measured Raman lines were met within 1.4%, and nine in ten within 7%; the line of largest area was the one that is measured strongest in 8 of 10 crystals (whose spectra we took from memory), and no efficiency was set against a measured one."}, "notes": ["Strongest means of largest area. Widths aren't calculated, and a narrow line may stand taller.", "Only a few kinds of bond are examined in naming a mode's motion, so it may also stretch others.", "The vibrations are calculated without spin–orbit coupling, which can shift them with such heavy atoms.", "Stability away from Γ wasn't calculated.", "The remaining notes are on the crystal's structure and ground state.", "Without spin–orbit coupling, the gap in r²SCAN+rVV10 of a compound of Pb, Bi or Po can be far wider than the real one, as it is in PbTe and Bi₂Te₃.", "With spin–orbit coupling a gap in r²SCAN+rVV10 is usually too narrow, so it needn't be nearer the real one than the gap without."], "caution": "Some of these results are doubtful; see the notes after them.", "values": {"lines_allowed_by_symmetry": 8, "strongest_line_cm-1": 62, "strongest_line_percent_of_area": 50, "strongest_line_efficiency_1e-9_per_cm_per_sr": 2100, "total_efficiency_1e-9_per_cm_per_sr": 4300, "lines": [{"frequency_cm-1": 62, "symmetry": "E", "area_percent_of_strongest": 100, "kinetic_energy_and_motion": "Bi 48%, Sb 37%"}, {"frequency_cm-1": 84, "symmetry": "E", "area_percent_of_strongest": 7, "kinetic_energy_and_motion": "Ba 67%, Sb 25%"}, {"frequency_cm-1": 97, "symmetry": "A1", "area_percent_of_strongest": 6, "kinetic_energy_and_motion": "Bi 49%, Ba 48%"}, {"frequency_cm-1": 111, "symmetry": "A1", "area_percent_of_strongest": 25, "kinetic_energy_and_motion": "Sb 68%, Ba 22%"}, {"frequency_cm-1": 202, "symmetry": "E", "area_percent_of_strongest": 5, "kinetic_energy_and_motion": "Mg 86%; stretches Mg–Bi and Mg–Sb"}, {"frequency_cm-1": 213, "symmetry": "A1", "area_percent_of_strongest": 55, "kinetic_energy_and_motion": "Mg 98%; stretches Mg–Bi and Mg–Sb"}, {"frequency_cm-1": 219, "symmetry": "E", "area_percent_of_strongest": 2, "kinetic_energy_and_motion": "Mg 91%; stretches Mg–Sb and Mg–Bi"}, {"frequency_cm-1": 241, "symmetry": "A1", "area_percent_of_strongest": 2, "kinetic_energy_and_motion": "Mg 90%; stretches Mg–Sb and Mg–Bi"}], "optical_modes_by_where_symmetry_allows_them": {"Raman and infrared": "4A1 + 4E"}, "mean_electronic_permittivity": 9.58}, "structure": {"cell": {"a": 4.817, "c": 8.196}, "sites": [["Ba", "1a", 0, 0, 0], ["Mg", "1b", "1/3", "2/3", 0.3712], ["Mg", "1c", "2/3", "1/3", 0.6168], ["Bi", "1b", "1/3", "2/3", 0.7319], ["Sb", "1c", "2/3", "1/3", 0.2647]], "relaxed_in": "r²SCAN+rVV10", "starting_structure": "a calculated one from the Open Quantum Materials Database"}, "ground_state": {"method": "r²SCAN+rVV10", "program": "dft", "energy_above_hull_meV_per_atom": 2, "magnetic_order": "none"}, "notes_on_the_results": {"notes": ["For the three strongest lines, the sites with at least 15% of the kinetic energy are: Bi (48%) and Sb (37%) in the E line at 62 cm⁻¹; Mg1 (65%) and Mg2 (34%) in the A1 line at 213 cm⁻¹; Sb (68%) and Ba (22%) in the A1 line at 111 cm⁻¹. An element's sites are numbered in the structure's order.", "With a least direct gap of only 1.49 eV in r²SCAN+rVV10, the Raman strengths are rough, and in our test a gap of 1.2 eV gave ZnO the wrong strongest line. They grow fast as a gap narrows, so any error in the gap shows in them, and a laser of 2.33 eV that is near the real gap, or above it, gives other strengths, by resonance.", "Polar modes are given at their transverse frequencies, with only the Raman area that is scattered within about 15 cm⁻¹ of those. Their longitudinal and oblique waves scatter at other frequencies, up to 256 cm⁻¹, and are left out of the lines, the total and the shares."]}, "run_times": {"this_property": ["r²SCAN+rVV10 finite-difference Γ-point phonons with their ground state (5 atoms, 196 k-points): 24 s on 16 vCPUs (AMD EPYC).", "r²SCAN DFPT permittivity and Born charges with their ground state (5 atoms, 196 k-points, 405-point k-mesh for the density and further k-points of its own for the field's response): 33 s on 16 vCPUs (AMD EPYC).", "r²SCAN DFPT Raman tensors and χ⁽²⁾ with their ground state (5 atoms, 75 k-points, 1,352-point k-mesh for the density and further k-points of its own for the field's response): 2.8 min on 16 vCPUs (AMD EPYC).", "Together these used 60 vCPU-minutes."]}}